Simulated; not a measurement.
{"formula": "La2AgZn4Ga3", "space_group": "P-4m2", "property": "relaxed structure and formation energy", "method": {"name": "r²SCAN", "program": "dft", "known_error": "On alloys and other crystals with few anions or none in our tests, it missed measured formation enthalpies by 0.05 eV per atom and volumes by 1.5% on average. Its competing phases and elements may have used any of our builds. Put on one zero, their energies agreed within 0.13 meV per atom in nine of ten, but about one magnetic run in fifty ended in another state."}, "notes": ["A learned potential took the relaxation's first steps, and DFT finished it. No distortion of lower symmetry was looked for, except any that an order of spins or orbitals brings, so the crystal may be unstable against one.", "The hull is built from a list of measured and predicted phases of these elements, in the same method. Most of those were relaxed by a learned potential and then loosely by DFT, which in a few left the potential's cell as it was.", "In our tests the cohesive energies of 22 transition metals missed by 0.4 eV per atom on average, and a compound carries its elements' errors in proportion.", "The states at the Fermi level are averaged over about 0.1 eV.", "A label such as Zn1 counts that element's sites, in the structure's order.", "The formation energy is relative to double hcp La, fcc Ag, hcp Zn and α-Ga.", "Our list of phases has no other structure of this formula, so none was compared."], "structure": {"cell": {"a": 4.335, "c": 10.551}, "sites": [["La", "2g", 0, 0.5, 0.2563], ["Ag", "1a", 0, 0, 0], ["Zn", "1c", 0.5, 0.5, 0.5], ["Zn", "1d", 0, 0, 0.5], ["Zn", "2g", 0, 0.5, 0.8662], ["Ga", "1b", 0.5, 0.5, 0], ["Ga", "2g", 0, 0.5, 0.6319]], "relaxed_in": "r²SCAN", "before_relaxation": {"source": "a calculated one from the Alexandria database", "space_group": "P-4m2", "cell": {"a": 4.371, "c": 10.629}, "sites": [["La", "2g", 0, 0.5, 0.2562], ["Ag", "1a", 0, 0, 0], ["Zn", "1c", 0.5, 0.5, 0.5], ["Zn", "1d", 0, 0, 0.5], ["Zn", "2g", 0, 0.5, 0.866], ["Ga", "1b", 0.5, 0.5, 0], ["Ga", "2g", 0, 0.5, 0.6326]]}}, "values": {"formation_energy_eV_per_atom": -0.504, "energy_above_hull_meV_per_atom": 18, "cohesive_energy_eV_per_atom": 3.02, "band_gap_eV": 0.0, "states_at_fermi_level_per_eV_per_atom": 0.36, "unenhanced_sommerfeld_coefficient_mJ_per_K2_per_mol_of_atoms": 0.86, "density_g_per_cm3": 7.17, "volume_Å3_per_atom": 19.83, "magnetic_order": "none", "dimensions_of_bonding": 3, "is_polar": false, "nearest_neighbours_Å": {"Zn–Ga": 2.47, "Ag–Zn": 2.59, "La–Ga": 3.28}, "neighbours": {"La": "6 Ga (4 at 3.28 and 2 at 3.47 Å), 8 Zn (4 at 3.33 and 4 at 3.36 Å) and 2 Ag at 3.47 Å", "Ag": "4 Zn at 2.59 Å, 4 Ga at 3.07 Å and 4 La at 3.47 Å [distorted cuboctahedron]", "Zn1 and Zn2": "4 Ga at 2.58 Å, 4 Zn at 3.07 Å and 4 La at 3.36 Å [distorted cuboctahedron]", "Zn3": "3 Ga (1 at 2.47 and 2 at 2.59 Å), 2 Ag at 2.59 Å and 4 La at 3.33 Å", "Ga1": "4 Zn at 2.59 Å, 4 Ag at 3.07 Å and 4 La at 3.47 Å [distorted cuboctahedron]", "Ga2": "5 Zn (1 at 2.47 and 4 at 2.58 Å) and 4 La at 3.28 Å"}, "lowest_mixture_of_other_formulas": [{"formula": "La2Zn5Ga3", "space_group": "Ibam", "share_of_atoms": 0.478, "formation_energy_eV_per_atom": -0.543, "structure_is_from": "Alexandria"}, {"formula": "LaZn2Ga2", "space_group": "I4/mmm", "share_of_atoms": 0.392, "formation_energy_eV_per_atom": -0.59, "structure_is_from": "Alexandria"}, {"formula": "La14Ag51", "space_group": "P-6", "share_of_atoms": 0.116, "formation_energy_eV_per_atom": -0.253, "structure_is_from": "the Materials Project"}, {"formula": "LaAg8Zn4", "space_group": "I4/mmm", "share_of_atoms": 0.015, "formation_energy_eV_per_atom": -0.158, "structure_is_from": "OQMD"}], "energy_above_that_mixture_meV_per_atom": 18}, "notes_on_the_results": {"notes": ["No lower state came from starting with parallel or opposed spins."]}, "run_times": {"relaxation_and_ground_state": ["The learned potential PET-MAD, first guess at the structure, which DFT may not use (10 atoms): 15 s on 4 vCPUs (Intel Xeon).", "r²SCAN single point, 8 runs (10 atoms): from 10 s (192 k-points, light settings) to 55 s (192 k-points, spin-polarised, light settings) on 4 vCPUs (AMD EPYC), summing to 3.5 min.", "r²SCAN single point, 4 runs (20 atoms, spin-polarised, light settings): from 18 s (98 k-points) to 31 s (96 k-points) on 16 vCPUs (AMD EPYC), summing to 89 s.", "r²SCAN relaxation (10 atoms, 196 k-points, 6 steps): 47 s on 4 vCPUs (AMD EPYC).", "r²SCAN relaxation (10 atoms, 432 k-points, 5 steps): 15 s on 16 vCPUs (AMD EPYC).", "r²SCAN single point with band energies (10 atoms, 256 k-points, bands at 115 k-points): 16 s on 16 vCPUs (AMD EPYC).", "Together these used 50 vCPU-minutes."]}}